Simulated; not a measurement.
{"formula": "Ba5Sr7", "space_group": "Pmm2", "property": "magnetic moments under pressure", "method": {"name": "r²SCAN, from cells of slightly less and more volume with the shape and atoms relaxed, at 0 K", "program": "dft", "known_error": "In our tests of r²SCAN on three strongly magnetic metals, the net moment's fall with pressure was within 12% of the measured one in two of them, but three times too small in YFe₂, and in 29 crystals whose d ln m/d ln V was 1 or more, another meta-GGA found no magnetic order in half, and typically differed by a factor of two in the rest."}, "caution": "Some of these results are doubtful; see the notes after them.", "structure": {"cell": {"a": 4.382, "b": 13.242, "c": 12.746}, "sites": [["Ba", "1a", 0, 0, 0], ["Ba", "2g", 0, 0.3374, 0.4869], ["Ba", "2h", 0.5, 0.1652, 0.7393], ["Sr", "1a", 0, 0, 0.4799], ["Sr", "1d", 0.5, 0.5, 0.2309], ["Sr", "1d", 0.5, 0.5, 0.75], ["Sr", "2g", 0, 0.3351, 0.9935], ["Sr", "2h", 0.5, 0.1703, 0.2415]], "relaxed_in": "r²SCAN", "starting_structure": "a calculated one from the Alexandria database"}, "values": {"log_moment_slope_with_log_volume": null, "hydrostatic_bulk_modulus_GPa": null}, "ground_state": {"method": "r²SCAN", "program": "dft", "energy_above_hull_meV_per_atom": 2, "magnetic_order": "antiferromagnetic", "kind_of_order_is_decided_in_this_method": false}, "notes_on_the_results": {"notes": ["The moments end in another state, even with no strain, so the numbers that follow may be far off, and don't count as results. With 2% less and more volume (steps of 0.02 in ln V), and the shape and atoms relaxed, in the same magnetic order, the pressure changes by +0.24 and −0.16 GPa, which is a bulk modulus of 10.2 GPa. Each 1% of volume changes a by 0.34%, b by 0.35% and c by 0.31%. The integral of the spin density's size, which is 0.66 μB per atom, changes by −1.23% when squeezed and by −0.25% when stretched, but some spins turn over, so no slope is given.", "Its elastic constants didn't settle whether the structure is mechanically stable, and these results are for it with its symmetry kept.", "The remaining notes are on the crystal's structure and ground state.", "Only some starts reach its moments, and DFT often gives such a metal moments that the real one lacks, so this one's may not be real.", "In the search of magnetic orders, one start lost its moments as it relaxed, and ended about 11 meV per atom below the ground state that is given, in another structure. So the crystal has a lower form."]}, "run_times": {"this_property": ["r²SCAN relaxation in a fixed cell, 8 runs (24 atoms, 84 k-points, spin-polarised): from 6.9 min (4 steps) to 27 min (3 steps) on 16 vCPUs, summing to 2.0 h."]}}